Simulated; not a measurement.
{"formula": "Na2HgO2", "space_group": "I4/mmm", "property": "point defect", "of": {"defect": "Dy on Hg's site"}, "method": {"name": "r²SCAN supercell at one k-point, searched from several starting structures in PBEsol, corrected for its size, and set against HSE06's band edges, with the 4f electrons of Dy held in the core, as many as Dy³⁺ has", "program": "VASP 6.6.1, with our DFT code for the band edges and the permittivity, and pydefect 0.10.1 for the correction", "known_error": "This sort of defect wasn't checked systematically, but donors' levels deeper than 0.1 eV were 0.4 eV from measured ones on average, and anion vacancies' 0.6 eV; any level at which the 4f shell of Dy gains or loses an electron is missing, and so is any charge that needs one; formation energies were 0.5 eV off for Schottky and Frenkel pairs, nearly all in halides, and a like calculation of neutral oxygen vacancies was 0.8 eV off."}, "notes": ["Charges from +1 to −1 were calculated, in a supercell of 60 atoms whose images lie 9.8 Å apart. There, at one mean-value k-point, away from Γ, VASP relaxed eight defect structures with PBEsol, and then, with r²SCAN, the best at each charge that the defect held. A relaxation stops, often at its first step in the second functional, once it is predicted to gain under 4 meV more in the first or 8 meV in the second, and that gain is counted. One that runs out of steps may have up to 50 meV left. The size correction (after Kumagai and Oba) uses a static permittivity of 5.8 to 7.3 by axis.", "The 4f electrons of Dy are held in the core, so any band edge, level or trapping that they would bring is left out.", "O₂ is taken as no richer than at 1000 K and 1 bar, and all else is at 0 K.", "The remaining notes are on the crystal's structure and ground state.", "The gap in r²SCAN is typically 20 to 30% too narrow, by our tests."], "caution": "Some of these results are doubtful; see the notes after them.", "values": {"host_band_gap_eV": 2.96, "stable_charges": [1, 0], "further_charges_may_be_stable": true, "transition_levels": [{"charges": "+1/0", "above_valence_band_eV": null, "below_conduction_band_eV": null}], "formation_energy_with_fermi_level_at_valence_band_top_eV": {"+1": 1.38, "0": null}, "formation_energy_with_fermi_level_in_mid_gap_eV": 2.86, "growth_for_these_energies": {"favours_the_defect": "most", "chemical_potentials_from_elements_at_0_K_eV": {"Dy": -7.31, "Hg": 0.0}, "in_equilibrium_with": ["elemental Hg", "solid Na₂O from the Materials Project", "solid NaDyO₂ from the Materials Project"]}, "unpaired_electrons_outside_4f_shells": {"+1": 0, "0": 1}}, "structure": {"cell": {"a": 3.388, "c": 13.296}, "sites": [["Na", "4e", 0, 0, 0.3229], ["Hg", "2a", 0, 0, 0], ["O", "4e", 0, 0, 0.1487]], "relaxed_in": "r²SCAN", "starting_structure": "a measured one from the Crystallography Open Database"}, "ground_state": {"method": "r²SCAN", "program": "our DFT code", "energy_above_hull_meV_per_atom": 0, "magnetic_order": "none"}, "notes_on_the_results": {"notes": ["Aligned by the mean electrostatic potential, HSE06's valence-band top lies 0.75 eV below r²SCAN's, and its conduction-band bottom 0.11 eV above r²SCAN's, whose gap is 2.09 eV with the supercell's settings. These values leave out spin–orbit coupling, which narrows the ground state's gap by 0.09 eV. Unless it is said below, a deep level stays put while those edges move, so its depth changes by that edge's shift.", "It isn't known whether the defect can turn negative.", "At a charge of +1, it has 4 O at 1.98 to 2.30 Å, where Hg had 2 O at 1.98 Å, and lies 1.0 Å off the site, and 2 O atoms have moved 0.9 Å towards the defect's site. At a charge of 0 the defect has the localised electron. 30% of its orbital is on one Hg, with 46% in all on three O nearby. The Hg's 2 bonds to O, of 1.97 to 2.02 Å, lengthen by between 0.18 and 0.21 Å. The angle between those two bonds closes from 163° to 134°.", "The following capture's numbers are only for information, and aren't settled, since the energy of one of its two charges isn't. At a charge of 0 the defect can capture a hole from the valence-band top, which frees 1.84 eV. The atoms then move, by 6.7 amu^½ Å in mass-weighted distance, and give 0.97 eV to phonons, so the emission peaks at 0.87 eV. Of that relaxation, 0.21 eV is the correction for the cell's size, mostly for the ions' polarisation beyond it. The motion and its forces are only those within the cell. By the forces that set off that motion, the phonons' mean energy is 38 meV, and so the Huang–Rhys factor is 25. That makes the band 0.45 eV wide at half its height in the cold, and 0.57 eV at 300 K. The two states' parabolas cross 0.19 eV up, which is the classical barrier to capture without light. Any error in HSE06's gap passes into these energies.", "At a charge of 0 the electron is loosely trapped. In our tests such ones came out up to 1.1 eV deeper than in HSE06, so that charge's energy and levels aren't settled.", "These numbers aren't settled, and are only for information. With the Fermi level at the valence-band top, the formation energy came out at 3.23 eV at a charge of 0. A localised carrier's energy is from an orbital of the distorted cell without it, and moves with its band edge from r²SCAN to HSE06. Counted from the valence-band top, the runs put the level (+1/0) at 1.84 eV.", "With the Fermi level at the valence-band top, the formation energy is 7.67 eV at a charge of −1. By these runs that charge is never stable, and in a larger cell the defect may not keep it.", "Only the nearest neighbours are listed, so longer bonds may be left out. HSE06 often makes so wide a gap too narrow, by a few tenths of an eV or, in the widest, by over 2 eV, so levels may lie further from one edge or both than is given, and one just inside the true gap may be missed. The edges' error also passes into the formation energies of charged states, and of those with a shallow or localised carrier.", "The remaining notes are on the crystal's structure and ground state.", "Learned potentials relaxed some other structures of this formula and put them higher, and DFT didn't calculate them, so one may still be lower."]}, "run_times": {"this_property": ["Our DFT code, r²SCAN single point (5 atoms, 147 k-points): 3 s on 4 vCPUs (AMD EPYC).", "Our DFT code, HSE06 single point with band energies, 2 runs (5 atoms, 147 k-points): 14 s (bands at 1 k-point) and 19 s (bands at 2 k-points) on 16 vCPUs (AMD EPYC).", "Our DFT code, r²SCAN single point with band energies (5 atoms, 243 k-points, bands at 4 k-points): 5 s on 4 vCPUs (AMD EPYC).", "Our DFT code, r²SCAN DFPT Γ-point phonons, permittivity and Born charges with their ground state (5 atoms, 243 k-points, further k-points of its own for the field's response): 24 s on 4 vCPUs (AMD EPYC).", "pydefect, finite-size charge corrections, 11 runs: 2 to 4 s each on 4 vCPUs (AMD EPYC), summing to 31 s.", "Its runs, timed or not, include those on the perfect crystal, and any on an element, but not those behind its hull of competing phases."]}}